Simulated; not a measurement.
{"formula": "V1.75Ru0.25O5", "space_group": "Pmmn", "property": "random alloy", "of": {"alloy": "(V1-xRux)2O5", "x": 0.125}, "method": {"name": "r²SCAN+rVV10 on a special quasirandom cell of 56 atoms, at 0 K and without the entropy of mixing; the gap is HSE06's without spin–orbit coupling, from that cell's highest filled level to its lowest empty one", "program": "The DFT code, and icet 4.0 for the arrangement", "known_error": "In our one test on a magnet of a 4d or 5d metal HSE06's gap was about 2 eV wider than the measured one, and in 44 magnetic insulators of 3d metals it missed by 0.7 eV on average."}, "notes": ["The gap is that of one small arrangement, whose outermost levels may lie on a few atoms, so it can differ in a larger cell.", "In our tests two codes' mixing energies differed by up to 1.3 meV per atom, which here would be 0.04 eV in the interaction parameter.", "Without a U, r²SCAN's gap in a compound with moments on an open d shell can be several times too narrow, or missing.", "HSE06 can hold up the moments of an open d shell, and open a false gap in a compound that is really a metal, or make a real gap far too wide.", "r²SCAN+rVV10 can choose the wrong magnetic order for an end member, or give one to a crystal that really has none.", "Spin–orbit coupling is left out, though it is strong on Ru, and can change or remove the moments, and with them the order and any gap.", "The cell holds only 2 Ru atoms, so it is a rough stand-in for a random alloy.", "The formation energy is relative to bcc V, hcp Ru and O₂ molecules.", "The V₂O₅ on the hull lies 13 meV per atom below a measured form, which is in space group Pmmn (COD 2020756)."], "caution": "Some of these results are doubtful; see the notes after them.", "values": {"band_gap_eV": 2.05, "mixing_energy_meV_per_atom": 21.5, "interaction_parameter_eV_per_shared_site": 0.688, "formation_energy_eV_per_atom": -2.278, "net_spin_moment_μB_per_atom": 0.0, "mean_sizes_of_spin_moments_in_atomic_spheres_μB": {"Ru": 0.35}, "density_g_per_cm3": 3.74, "volume_Å3_per_atom": 12.34, "volume_above_vegards_law_percent": -0.3}, "structure": {"origin_choice": 2, "cell": {"a": 3.602, "b": 11.572, "c": 4.146}, "sites": [[{"V": 0.875, "Ru": 0.125}, "4e", 0.25, 0.1009, 0.1078], ["O", "2a", 0.25, 0.25, 1.0066], ["O", "4e", 0.25, 0.1021, 0.4922], ["O", "4e", 0.25, 0.5687, 0.9937]], "relaxed_in": "r²SCAN+rVV10", "starting_structure": "one between the relaxed V2O5 and Ru2O5, both begun in the structure of V2O5, which is a measured one from the Crystallography Open Database"}, "ground_state": {"method": "r²SCAN+rVV10", "program": "dft", "energy_above_hull_meV_per_atom": 50}, "notes_on_the_results": {"notes": ["Those differ slightly, which adds to the error of any difference between the runs, and can by itself fail a check.", "Ru2O5 relaxes far from this structure, into space group Cmmm, and the mixing energy and Vegard's law are taken from that form.", "Among measured and predicted phases the hull is of V2O5 (P4/n) and Ru2O5 (C2/c), and lies 28 meV per atom below those end members.", "The cell's spins were started in the antiferromagnetic order that was found for Ru2O5. No other start was tried, so a lower state may exist, and a real alloy's spins may be disordered. The mixing energy is taken from each end member's own lowest state, which for V2O5 has no moments.", "The structure is the supercell's average, in V2O5's symmetry, and the atoms lie up to 0.17 Å from its sites. A learned potential took the relaxation's first steps, and DFT finished it."]}, "run_times": {"this_property": ["r²SCAN+rVV10 single point (14 atoms, 60 k-points, spin-polarised): 15 s on 4 vCPUs (Intel Xeon).", "r²SCAN+rVV10 relaxation, 2 runs (14 atoms): 7 s (224 k-points, 2 steps) and 9 s (60 k-points, 10 steps) on 16 vCPUs (AMD EPYC).", "r²SCAN+rVV10 relaxation (14 atoms, 48 k-points, 2 steps): 8 s on 4 vCPUs (Intel Xeon).", "r²SCAN+rVV10 single point with band energies (14 atoms, 48 k-points, bands at 97 k-points): 4 s on 16 vCPUs (AMD EPYC).", "r²SCAN+rVV10 single point with band energies, 2 runs (14 atoms, 48 k-points): 9 s (bands at 8 k-points) and 10 s (bands at 31 k-points) on 4 vCPUs.", "The learned potential PET-MAD, first guess at the structure, which DFT may not use (14 atoms): 17 s on 4 vCPUs (AMD EPYC).", "r²SCAN+rVV10 single point, 13 runs (14 atoms): from 7 s (112 k-points, light settings) to 28 s (112 k-points, spin-polarised, light settings) on 4 vCPUs (AMD EPYC), summing to 4.0 min.", "r²SCAN+rVV10 single point, 15 runs (spin-polarised): from 7 s (28 atoms, 56 k-points, light settings) to 4.3 min (56 atoms, 140 k-points) on 16 vCPUs (AMD EPYC), summing to 7.0 min.", "r²SCAN+rVV10 relaxation, 16 runs: from 11 s (14 atoms, 100 k-points, spin-polarised, 2 steps) to 4.5 min (56 atoms, 72 k-points, spin-polarised, 6 steps) on 16 vCPUs (AMD EPYC), summing to 15 min.", "r²SCAN+rVV10 single point (14 atoms, 112 k-points, spin-polarised, light settings): 4.2 min on 4 vCPUs (AMD EPYC).", "r²SCAN+rVV10 single point with band energies, 3 runs (spin-polarised): from 21 s (14 atoms, 540 k-points, bands at 204 k-points) to 7.3 min (56 atoms, 140 k-points, bands at 132 k-points) on 16 vCPUs (AMD EPYC), summing to 13 min.", "The learned potential PET-OMat, relaxations of the shaken end members, with the choice of their supercell (56 atoms): 89 s on 4 vCPUs (AMD EPYC).", "icet and the learned potential PET-OMat, search for a special quasirandom structure, and its relaxation to start DFT from (56 atoms): 40 s on 4 vCPUs (Intel Xeon).", "r²SCAN+rVV10 relaxation, unconverged (56 atoms, 72 k-points, spin-polarised, 6 steps): 8.6 min on 16 vCPUs (AMD EPYC).", "HSE06 single point with band energies (56 atoms, 12 k-points, bands at 5 k-points, spin-polarised): 3.2 min on 32 vCPUs (AMD EPYC).", "Together these used 14 vCPU-hours.", "Its runs, timed or not, include those on its pure end members."]}}